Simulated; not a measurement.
{"formula": "Ba2In15Bi2", "space_group": "R-3m", "property": "orbital make-up of the electronic states", "method": {"name": "r²SCAN, with Löwdin's projections of the states", "program": "our DFT code", "known_error": "In our tests on 61 crystals, our DFT code and VASP agreed within 0.05 eV on a centre and 1 point on a share nine times in ten, but another choice of orbitals often changes a share by 10 to 60% of itself, and typically moves a centre by 0.1 eV, or by 0.3 for an early metal's d and 0.7 for a metal's p."}, "notes": ["Our DFT code projects the states on free atoms' orbitals, made orthogonal by Löwdin's method, and our own script averages over energy, so counts and shares are approximate.", "A shell's centre is the mean energy of the middle 80% of its filled states, over all its element's atoms, and its marks are the means around their 10% and 90% points. Its count includes its share of the bonds, so a formally empty shell has one too.", "Energies are from the Fermi level, and states are counted down to −17 eV. A shell may have gaps between its marks, so its centre is a mean and needn't be a level. Weight in a distant band can pull a mark far out, and the centre too.", "Densities of states are of both spins, and are converged to about 5%, except beside narrow peaks and in dips. Those at the Fermi level are averaged over about 0.1 eV, so beside a steep edge they take in its tail.", "The rest of the states lies in shells that aren't named, such as most elements' outer s, or in no orbital, as between the atoms. Most metals' empty p shells aren't projected on, so their neighbours' counts and shares take in part of that weight.", "The empty d shell of Ba is projected on for the shares, and not for the counts.", "The d shell of Ba is wide enough to take in part of the neighbours' states, so its weight at the Fermi level can be too high.", "These states are calculated without spin–orbit coupling, which would split Ba 5p, Bi 6p and In 5p."], "values": {"filled_shells": {"Ba 5p": {"electrons_per_atom": 6.0, "centre_eV": -14.51, "lower_mark_eV": -14.6, "upper_mark_eV": -14.4}, "In 5s": {"electrons_per_atom": 1.3, "centre_eV": -4.96, "lower_mark_eV": -8.2, "upper_mark_eV": -1.2}, "In 5p": {"electrons_per_atom": 1.9, "centre_eV": -3.36, "lower_mark_eV": null, "upper_mark_eV": -0.6}, "Bi 6s": {"electrons_per_atom": 1.8, "centre_eV": -10.67, "lower_mark_eV": -11.8, "upper_mark_eV": -4.1}, "Bi 6p": {"electrons_per_atom": 3.0, "centre_eV": -2.76, "lower_mark_eV": -6.6, "upper_mark_eV": -0.6}}, "states_at_the_fermi_level_per_eV_per_atom": 0.44, "mean_states_per_eV_per_atom_in_ranges_from_the_fermi_level": {"−1.5 to 0 eV": 0.43, "−0.3 to 0 eV": 0.42, "0 to 0.3 eV": 0.49, "0 to 1.5 eV": 0.54}, "shares_at_the_fermi_level_percent": {"In 5p": 55, "In 5s": 20, "Bi 6p": 12, "Ba 5d": 8, "Bi 6s": 1, "the rest": 4}, "states_at_the_fermi_level_per_eV_per_atom_of_its_element": {"Ba 5d": 0.34, "In 5s": 0.11, "In 5p": 0.31, "Bi 6s": 0.041, "Bi 6p": 0.5}}, "structure": {"cell": {"a": 10.692, "c": 16.853}, "sites": [["Ba", "6c", 0, 0, 0.3408], ["In", "9d", 0.5, 0, 0.5], ["In", "18f", 0.2879, 0, 0], ["In", "18h", 0.1599, 0.8401, 0.4715], ["Bi", "6c", 0, 0, 0.1195]], "relaxed_in": "r²SCAN", "starting_structure": "a calculated one from the Alexandria database"}, "ground_state": {"method": "r²SCAN", "program": "our DFT code", "energy_above_hull_meV_per_atom": 105, "magnetic_order": "none"}, "notes_on_the_results": {"notes": ["Part of In 5p lies far down, among the s bands, which pull its lower mark down to −8.3 eV, so that isn't given as a value.", "Within 1.5 eV of the Fermi level the density of states, per eV and atom and averaged over about 0.1 eV, is highest (0.63) at +1.40 eV. Within 1.5 eV of the Fermi level it is lowest (0.36) at −0.35 eV."]}, "run_times": {"this_property": ["Our DFT code, r²SCAN single point with density of states, 2 runs (19 atoms, 5×5×5 k-mesh, 8×8×8 k-mesh for the density of states): 48 to 67 s each on 16 vCPUs (Intel Xeon).", "Of these, the runs added for the analysis of the shells (methods run: r²SCAN) used 18 vCPU-minutes.", "Of these, the runs added for the analysis of the Fermi level (methods run: r²SCAN) used 13 vCPU-minutes.", "A calculation may also rest on runs that weren't added for it."]}}